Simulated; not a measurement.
{"formula": "Ca2NiIrN2", "space_group": "Pmmm", "property": "band gap", "method": {"name": "HSE06, without phonons or spin–orbit coupling", "program": "dft", "known_error": "In our tests HSE06 left no gap in two magnets that are measured to have one of about 1 eV or more."}, "notes": ["The calculation keeps the crystal's symmetry, so it could miss a gap that needs orbitals or charges to order, or atoms to pair."], "caution": "Some of these results are doubtful; see the notes after them.", "values": {"band_gap_eV": 0.0, "sizes_of_the_largest_moments_within_atomic_spheres_μB": {"Ni": 0.85, "N": 0.27}}, "structure": {"cell": {"a": 3.523, "b": 3.712, "c": 7.156}, "sites": [["Ca", "2q", 0, 0, 0.244], ["Ni", "1f", 0.5, 0.5, 0], ["Ir", "1h", 0.5, 0.5, 0.5], ["N", "1d", 0.5, 0, 0.5], ["N", "1e", 0, 0.5, 0]], "relaxed_in": "r²SCAN", "starting_structure": "a calculated one from the Open Quantum Materials Database"}, "ground_state": {"method": "r²SCAN", "program": "dft", "energy_above_hull_meV_per_atom": 28, "band_gap_eV": 0.0, "band_gap_with_spin_orbit_eV": 0.0, "magnetic_order": "antiferromagnetic", "kind_of_order_is_decided_in_this_method": false}, "notes_on_the_results": {"notes": ["HSE06's run for the gap ends with other moments than the ground state's: the moment on one Ni goes from 0.10 to 0.85 μB.", "The remaining notes are on the crystal's structure and ground state.", "The crystal lies 28 meV per atom above another structure of this formula, one from our own calculations in space group P4_2/mnm.", "The magnetic order is undecided, since the lowest states are too close to rank with confidence. Only some starts reach its moments, and DFT often gives such a metal moments that the real one lacks, so this one's may not be real."]}, "run_times": {"this_property": ["HSE06 single point with band energies, 2 runs (12 atoms, 96 k-points, bands at 5 k-points, spin-polarised): 71 s to 1.9 min each on 16 vCPUs (AMD EPYC).", "PBEsol+U single point, 3 runs (12 atoms, 18 k-points, spin-polarised): 6 to 8 s each on 4 vCPUs (AMD EPYC), summing to 22 s.", "PBEsol+U search for the lowest filling of the orbitals (12 atoms, 18 k-points, spin-polarised, light settings): 10 s on 4 vCPUs (AMD EPYC).", "Together these used 51 vCPU-minutes."]}}